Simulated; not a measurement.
{"formula": "Li2O2", "space_group": "P6_3/mmc", "property": "shifts of the vibrations at Γ with pressure", "method": {"name": "harmonic modes at Γ, from force constants by perturbation theory in r²SCAN, in cells with 2% less and more volume, with the shape and atoms relaxed", "program": "The DFT code, with our own scripts for the modes and their slopes", "known_error": "In our tests on 14 insulators without moments, half of 62 measured slopes, all under 10 cm⁻¹ per GPa, were met within 0.4, and nine in ten within 1.1."}, "notes": ["A Grüneisen parameter is −d ln ν/d ln V, and a slope is that times the frequency over the bulk modulus, both at zero pressure and 0 K.", "In our tests, two codes' Grüneisen parameters differed by up to 0.15 for lines above 170 cm⁻¹, and mostly by up to 0.4 for those from 90 to 150, and none under 90 was compared. For a line near 90 cm⁻¹ that pressure softens fast, they were −5.9 and −4.4.", "Polar modes are taken at their transverse frequencies.", "The remaining notes are on the crystal's structure and ground state.", "The gap in r²SCAN is typically 20 to 30% too narrow, by our tests."], "structure": {"cell": {"a": 3.112, "c": 7.595}, "sites": [["Li", "2a", 0, 0, 0], ["Li", "2c", "1/3", "2/3", 0.25], ["O", "4f", "1/3", "2/3", 0.6494]], "relaxed_in": "r²SCAN", "starting_structure": "a calculated one from the Materials Project"}, "values": {"highest_mode_slope_cm-1_per_GPa": 3.6, "highest_mode_gruneisen_parameter": 0.35, "least_gruneisen_parameter_of_modes_from_50_cm-1": 0.3, "modes": [{"frequency_cm-1": 136, "symmetry": "E2g", "allowed_in": "Raman", "gruneisen_parameter": 2.4, "slope_cm-1_per_GPa": 4.1, "kinetic_energy_and_motion": "O 83%, Li 17%; shifts O₂ groups"}, {"frequency_cm-1": 275, "symmetry": "E1g", "allowed_in": "Raman", "gruneisen_parameter": 1.38, "slope_cm-1_per_GPa": 4.7, "kinetic_energy_and_motion": "O 100%; turns O₂ groups"}, {"frequency_cm-1": 284, "symmetry": "A2u", "allowed_in": "infrared", "gruneisen_parameter": 2.49, "slope_cm-1_per_GPa": 8.8, "kinetic_energy_and_motion": "Li 70%, O 30%"}, {"frequency_cm-1": 320, "symmetry": "E1u", "allowed_in": "infrared", "gruneisen_parameter": 2.51, "slope_cm-1_per_GPa": 9.9, "kinetic_energy_and_motion": "Li 86%"}, {"frequency_cm-1": 521, "symmetry": "B2u", "allowed_in": "neither Raman nor infrared", "gruneisen_parameter": 0.95, "slope_cm-1_per_GPa": 6.1, "kinetic_energy_and_motion": "Li 100%"}, {"frequency_cm-1": 525, "symmetry": "E1u", "allowed_in": "infrared", "gruneisen_parameter": 1.44, "slope_cm-1_per_GPa": 9.4, "kinetic_energy_and_motion": "Li 84%, O 16%"}, {"frequency_cm-1": 525, "symmetry": "E2g", "allowed_in": "Raman", "gruneisen_parameter": 1.46, "slope_cm-1_per_GPa": 9.5, "kinetic_energy_and_motion": "Li 83%, O 17%"}, {"frequency_cm-1": 532, "symmetry": "A2u", "allowed_in": "infrared", "gruneisen_parameter": 0.84, "slope_cm-1_per_GPa": 5.5, "kinetic_energy_and_motion": "Li 100%"}, {"frequency_cm-1": 807, "symmetry": "B2u", "allowed_in": "neither Raman nor infrared", "gruneisen_parameter": 0.3, "slope_cm-1_per_GPa": 3.0, "kinetic_energy_and_motion": "O 100%; stretches O–O"}, {"frequency_cm-1": 835, "symmetry": "A1g", "allowed_in": "Raman", "gruneisen_parameter": 0.35, "slope_cm-1_per_GPa": 3.6, "kinetic_energy_and_motion": "O 100%; stretches O–O"}], "other_modes_as_cm-1_and_gruneisen_parameter": [[195, 1.52], [270, 1.54], [350, 2.13], [498, 0.7]], "bulk_modulus_GPa": 81, "percent_change_of_axes_for_1_percent_of_volume": {"a": 0.32, "c": 0.37}}, "measured": ["The measured highest Raman-active phonon that isn't an LO mode is 790 cm⁻¹, by Raman scattering (quoted by Tian et al., arXiv:1901.06784, 2019).", "A measured frequency includes anharmonicity, which a harmonic one leaves out, and a mode that the measurement doesn't see can lie higher.", "Measured: bulk modulus 94.77 GPa (powder, synchrotron XRD in a diamond anvil cell to 57 GPa)."], "ground_state": {"method": "r²SCAN", "program": "dft", "energy_above_hull_meV_per_atom": 0, "magnetic_order": "none"}, "notes_on_the_results": {"notes": ["A separate calculation of its harmonic spectrum, by frozen waves, found no imaginary mode at its own wavevectors."]}, "run_times": {"this_property": ["r²SCAN relaxation in a fixed cell, 5 runs (8 atoms, 720 k-points): from 3 s (1 step) to 10 s (4 steps) on 4 vCPUs, summing to 24 s.", "r²SCAN DFPT Γ-point phonons with their ground state, 3 runs (8 atoms, 324 k-points): 8 to 15 s each on 16 vCPUs (AMD EPYC), summing to 31 s.", "Together these used 9.9 vCPU-minutes."]}}